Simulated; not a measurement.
{"formula": "CuNbN2", "space_group": "R-3m", "property": "core-level binding energy in X-ray photoemission", "of": {"line": "Nb 3d5/2"}, "method": {"name": "HSE06 without the valence electrons' spin–orbit coupling, with a core electron taken out of one atom in a supercell of 64 atoms, and the valence electrons relaxed (ΔSCF)", "program": "dft", "known_error": "In our tests without moments, this calculation in HSE06 put 15 measured lines of elements past Ti too low by 0.4 to 2.8 eV, so only differences between one element's crystals should be set against measurements."}, "notes": ["The hole leaves the supercell charged. The DFT code adds 0.14 eV for its periodic images, with the electrons' permittivity of 13.8 to 17.9 that it gives in r²SCAN.", "Counted from the valence band's top, an energy tells as much of that top as of the atom's charge, and a spectrum that is counted from the Fermi level would lie higher.", "The energies are the calculation's own, with no measured line to set their scale. In the supercell, the DFT code's search for a lower state of the electrons was off. Satellites, vibrations and surfaces are left out."], "caution": "The crystal's structure or ground state is in some doubt; see the notes after the results.", "values": {"binding_energy_from_the_valence_band_top_eV": 203.68, "counted_from": "the valence band's top"}, "structure": {"cell": {"a": 3.145, "c": 17.35}, "sites": [["Cu", "3a", 0, 0, 0], ["Nb", "3b", 0, 0, 0.5], ["N", "6c", 0, 0, 0.1058]], "relaxed_in": "r²SCAN", "starting_structure": "a calculated one from the Materials Cloud three-dimensional crystals database, as copied in the data set Massive Atomic Diversity"}, "ground_state": {"method": "r²SCAN", "program": "dft", "energy_above_hull_meV_per_atom": 137, "magnetic_order": "none"}, "notes_on_the_results": {"notes": ["The same calculation in plain r²SCAN gives 205.18 eV. Part of that difference is the core's own, and alike in all of the element's crystals.", "The energies include +0.21 eV, by which a finer search of the k-points moves their zero in the ground state's own functional.", "The remaining notes are on the crystal's structure and ground state.", "In r²SCAN, a gap as narrow as this crystal's is often half the real one, or less."]}, "run_times": {"this_property": ["HSE06 single point (4 atoms, 432 k-points): 6 s on 16 vCPUs (Intel Xeon).", "r²SCAN DFPT permittivity and Born charges with their ground state (4 atoms, 722 k-points, 1,728-point k-mesh for the density and further k-points of its own for the field's response): 88 s on 4 vCPUs (Intel Xeon).", "pydefect, image-charge correction: 2 s on 4 vCPUs (AMD EPYC).", "HSE06 ΔSCF core-level binding energy from a ground state and a spin-polarised core-hole run (64 atoms, 3×3×3 k-mesh): 30 min on 32 vCPUs (Intel Xeon).", "r²SCAN single point (4 atoms, 432 k-points): 4 s on 4 vCPUs (AMD EPYC).", "r²SCAN ΔSCF core-level binding energy from a ground state and a spin-polarised core-hole run (64 atoms, 3×3×3 k-mesh): 1.8 min on 16 vCPUs (Intel Xeon).", "Together these used 17 vCPU-hours."]}}